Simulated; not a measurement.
{"formula": "SrNiIrP2", "space_group": "I-4m2", "property": "electric field gradients and quadrupole couplings", "method": {"name": "r²SCAN", "program": "our DFT code", "known_error": "These runs use's own PAW data, which differ from the ground state's."}, "notes": ["The gradients are for atoms at rest. Vzz is the tensor's principal value of largest size. A coupling is the size of eQVzz/h, for the isotope's tabulated quadrupole moment Q (Stone, IAEA, INDC(NDS)-0833, 2021).", "Spin–orbit coupling is left out, which can move the gradients at and beside Ir. In our tests it moved some heavy elements' by next to nothing, and Bi's in Bi₂Se₃ by over half."], "caution": "Some of these results are doubtful; see the notes after them.", "values": {"sites": {"Sr": {"Vzz_1e21_V_per_m2": -2.06, "asymmetry": 0.0, "isotope": "87Sr", "quadrupole_coupling_size_MHz": 15.2, "highest_NQR_line_MHz": 2.53}, "Ni": {"Vzz_1e21_V_per_m2": 3.81, "asymmetry": 0.0, "isotope": "61Ni", "quadrupole_coupling_size_MHz": 14.9, "highest_NQR_line_MHz": 7.46}, "Ir": {"Vzz_1e21_V_per_m2": 2.09, "asymmetry": 0.0, "Vzz_axis": "along c", "isotope": "191Ir", "quadrupole_coupling_size_MHz": 41.3, "highest_NQR_line_MHz": 20.6}, "P": {"Vzz_1e21_V_per_m2": -1.05, "asymmetry": 0.38}}}, "structure": {"cell": {"a": 3.916, "c": 11.691}, "sites": [["Sr", "2a", 0, 0, 0], ["Ni", "2c", 0, 0.5, 0.25], ["Ir", "2d", 0, 0.5, 0.75], ["P", "4e", 0, 0, 0.3538]], "relaxed_in": "r²SCAN", "starting_structure": "a calculated one from the Alexandria database"}, "ground_state": {"method": "r²SCAN", "program": "our DFT code", "energy_above_hull_meV_per_atom": 101, "magnetic_order": "none"}, "notes_on_the_results": {"notes": ["By Löwdin's projections in our DFT code, Ir's d orbitals hold 8.07 electrons, and dxy + dx²−y² − (dxz + dyz)/2 − dz² is −0.14, with z along the axis of Vzz. These counts move charge from anions to cations, so they compare only between sites with like neighbours, and to about 0.03 electron. A positive imbalance makes Vzz more positive, but uneven p orbitals, which aren't counted, often outweigh it.", "The gradient at Ir is less sure than the known error says.", "The gradient at Ni is less sure than the known error says. In our repeats of gradients over 0.3 × 10²¹ V/m² that passed our other checks, our DFT code's and VASP's sizes differed by over a quarter at 17 of 48 sites of Ni, against 4% of the sites of most other elements.", "At Sr, Ni and P, a coarser mesh of k-points may change the gradient by up to a quarter, or by 0.04 × 10²¹ V/m² where it is small."]}, "run_times": {"this_property": ["Our DFT code, r²SCAN single point with electric field gradients (5 atoms, 4,608 k-points): 49 s on 4 vCPUs (Intel Xeon).", "Our DFT code, r²SCAN single point with electric field gradients on a coarser k-mesh as a check (5 atoms, 2,048 k-points): 19 s on 4 vCPUs (Intel Xeon).", "Our DFT code, r²SCAN single point (5 atoms, 972 k-points): 18 s on 4 vCPUs (AMD EPYC).", "Together these used 5.7 vCPU-minutes."]}}